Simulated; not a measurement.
{"formula": "Cu2CdSnSe4", "space_group": "I-42m", "property": "relaxed structure and ground state", "method": {"name": "r²SCAN", "program": "dft", "spin_orbit_shift_from": {"band gap": "r²SCAN+SOC", "formation energy": "r²SCAN+SOC"}, "in_general": "The crystal is relaxed with density functional theory in a plane-wave PAW code, using r²SCAN, a meta-GGA functional, with spin. DFT starts from a learned potential's guess (PET-MAD or PET-OMat) where that lies near the starting structure, and from the starting structure too where the guess goes far. A few collinear magnetic orders are tried wherever a moment survives, and the relaxation keeps the starting symmetry unless such an order lowers it. All this is at 0 K, for perfectly ordered crystals, without zero-point energy, spin–orbit coupling, a Hubbard U or long-range dispersion forces."}, "structure": {"cell": {"a": 5.853, "c": 11.467}, "sites": [["Cu", "4d", 0, 0.5, 0.25], ["Cd", "2a", 0, 0, 0], ["Sn", "2b", 0, 0, 0.5], ["Se", "8i", 0.2441, 0.2441, 0.3595]], "relaxed_in": "r²SCAN", "starting_structure": "a measured one from the Crystallography Open Database", "before_relaxation": {"space_group": "I-42m", "cell": {"a": 5.834, "c": 11.404}, "sites": [["Cu", "4d", 0, 0.5, 0.25], ["Cd", "2a", 0, 0, 0], ["Sn", "2b", 0, 0, 0.5], ["Se", "8i", 0.2379, 0.2379, 0.3624]]}}, "values": {"volume_Å3_per_atom": 24.55, "density_g_per_cm3": 5.7, "formation_energy_eV_per_atom": -0.452, "cohesive_energy_eV_per_atom": 3.23, "band_gap_eV": 0.0, "formation_energy_with_spin_orbit_eV_per_atom": -0.449, "band_gap_with_spin_orbit_eV": 0.0, "magnetic_order": "none"}, "measured": ["Measured at an unlisted temperature: a = 5.834 Å and c = 11.404 Å (Olekseyuk et al., Journal of Alloys and Compounds 340, 141, 2002; COD 1531985). The relaxed volume is 1.2% larger. In the measured cell, the relaxed fractional coordinates put every atom within 0.07 Å of its measured place."], "notes_on_the_results": {"notes": ["Relaxed Cu₂CdSnSe₄: space group I-42m, 8 atoms in the primitive cell, 24.55 Å³ per atom, 5.70 g/cm³", "Neighbours: Cu has 4 Se at 2.42 Å [CuSe₄ tetrahedron, angles 106 to 117°]. Cd has 4 Se at 2.66 Å [CdSe₄ tetrahedron, angles 105 to 111°]. Sn has 4 Se at 2.58 Å [SnSe₄ tetrahedron, angles 103 to 113°]. Se has 2 Cu at 2.42 Å, 1 Sn at 2.58 Å and 1 Cd at 2.66 Å.", "Formation energy: −0.452 eV per atom, from fcc Cu (space group Fm-3m), hcp Cd (space group P6_3/mmc), grey Sn (space group Fd-3m) and trigonal Se (space group P3_121).", "Magnetism: no moments. No lower state came from starting with parallel spins.", "Band gap (r²SCAN): none, or under 0.05 eV, as the valence and conduction bands touch or nearly do. The density of states at the Fermi level, averaged over about 0.1 eV, is under 0.02 per eV per atom.", "Band gap in r²SCAN, with spin–orbit coupling: none, as the valence and conduction bands touch. Without it there is none, as they touch. The coupling hardly changes the density of states at the Fermi level.", "In r²SCAN the coupling raises the formation energy by 0.003 eV per atom, to −0.449."]}, "run_times": {"this_calculation": ["r²SCAN single point, 5 runs (8 atoms): from 11 s (200 k-points, light settings) to 22 s (432 k-points) on 4 vCPUs (Intel Xeon), summing to 90 s.", "r²SCAN relaxation (8 atoms, 200 k-points, 4 steps): 31 s on 4 vCPUs (Intel Xeon).", "r²SCAN single point with band energies, 3 runs (8 atoms, 245 k-points): from 19 s (bands at 14 k-points) to 43 s (bands at 105 k-points) on 4 vCPUs (Intel Xeon), summing to 90 s.", "r²SCAN single point with band energies (8 atoms, 245 k-points, bands at 336 k-points): 26 s on 16 vCPUs (Intel Xeon).", "r²SCAN single point with density of states (8 atoms, 5×5×5 k-mesh, 10×10×10 k-mesh for the density of states): 40 s on 4 vCPUs (Intel Xeon).", "r²SCAN+SOC single point with density of states (8 atoms, 5×5×5 k-mesh, 10×10×10 k-mesh for the density of states): 2.6 min on 16 vCPUs (Intel Xeon).", "r²SCAN+SOC single point with band energies (8 atoms, 5×5×5 k-mesh, bands at 10 k-points): 56 s on 16 vCPUs (Intel Xeon).", "Together these used 81 vCPU-minutes."]}}